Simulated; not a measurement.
{"formula": "Li8TaNb7O24", "space_group": "R3", "property": "surface energy and band edges", "of": {"face": "(1 0 -1 0)", "terminations": ["4 O, with Li4Nb4O4 at 0.14 Å beneath it as cut", "4 O, with Li4TaNb3O4 at 0.22 Å beneath it as cut"]}, "method": {"name": "r²SCAN on a slab, with HSE06 for the band edges that are marked so", "program": "dft", "known_error": "In our tests on ten faces, ionisation energies were on average 0.4 eV off in HSE06 and 0.8 in r²SCAN, and up to 1.1 and 1.7 too low (MgO), and seven faces' affinities 0.3 and 0.4 eV off on average, and up to 0.9 and 1.2; the surface energy is untested."}, "notes": ["The band edges are the crystal's own, and leave out the face's states in the gap, which either side may hold.", "The slab's two sides differ, so its energy and stress are their means, and any pair of numbers is in the order of the terminations.", "The slab is bare and stoichiometric. A learned potential (PET-OMat) chose its cut and starting positions, from which r²SCAN relaxed it, with its middle held. A reconstruction may have been missed.", "The values leave out spin–orbit coupling.", "The remaining notes are on the crystal's structure and ground state.", "In a wide-gap oxide of Ti, V, Nb, Ta, Mo or W, the gap in r²SCAN is typically 0 to 15% below the measured edge of absorption, by our tests."], "caution": "Some of these results are doubtful; see the notes after them.", "structure": {"cell": {"a": 10.274, "c": 13.874}, "sites": [["Li", "3a", 0, 0, 0], ["Li", "3a", 0, 0, 0.4978], ["Li", "9b", 0.0001, 0.4999, 0.4984], ["Li", "9b", 0.1666, 0.8326, 0.3323], ["Ta", "3a", 0, 0, 0.7836], ["Nb", "3a", 0, 0, 0.2802], ["Nb", "9b", 0.0021, 0.5017, 0.281], ["Nb", "9b", 0.1666, 0.8334, 0.1135], ["O", "9b", 0.0222, 0.1717, 0.2171], ["O", "9b", 0.022, 0.3508, 0.7168], ["O", "9b", 0.0225, 0.6721, 0.2174], ["O", "9b", 0.0237, 0.8515, 0.7173], ["O", "9b", 0.1494, 0.4777, 0.217], ["O", "9b", 0.1497, 0.6719, 0.7173], ["O", "9b", 0.1616, 0.0185, 0.8834], ["O", "9b", 0.1615, 0.1445, 0.3839]], "relaxed_in": "r²SCAN", "starting_structure": "an ordered model of a disordered alloy, made by putting other elements into a structure from the Materials Project or the Crystallography Open Database and relaxing it with the learned potential PET-OMat", "slab": {"atoms": 240, "thickness_A": 17.8, "surface_cell": {"a": 10.27, "b": 13.87, "gamma": 90.0}}}, "values": {"mean_surface_energy_J_per_m2": 1.21, "ionisation_energy_eV": [8.32, 7.71], "electron_affinity_eV": [4.31, 3.71], "ionisation_energy_hse06_eV": [9.08, 8.46], "electron_affinity_hse06_eV": [4.04, 3.42], "filled_surface_states_above_valence_top_eV": 0.22, "empty_surface_states_below_conduction_bottom_eV": 0.58, "mean_tensile_surface_stress_averaged_over_directions_N_per_m": -0.1, "outer_atoms_move_out_from_slab_middle_A": [{"O": 0.82}, {"O": 0.74}]}, "ground_state": {"method": "r²SCAN", "program": "dft", "energy_above_hull_meV_per_atom": 0, "magnetic_order": "none"}, "notes_on_the_results": {"notes": ["Relaxing forms new Li–O bonds of 1.95 Å in place of severed ones.", "It moves O atoms by up to 1.5 Å, so the values are of a face that has rearranged, and may no longer end as it was cut.", "The cut breaks 11.2 Li–O (2.04 to 2.26 Å), 9.8 Nb–O (1.88 to 2.14 Å) and 1.4 Ta–O (1.90 to 2.10 Å) bonds per nm², for the two new faces together.", "Another cut of this face gives 1.19 J/m², as the mean of its two sides."]}, "run_times": {"this_property": ["The learned potential PET-OMat, first guess at the structure, which DFT may not use (40 atoms): 31 s on 4 vCPUs (AMD EPYC).", "The learned potential PET-OMat, screening and relaxations of candidate slabs, 8 runs: from 11 s (at most 128 atoms) to 12 min (at most 200 atoms, 6 faces) on 16 vCPUs, summing to 40 min.", "r²SCAN single point, 24 runs: from 19 s (40 atoms, 48 k-points) to 11 min (120 atoms, 64 k-points, cell with vacuum) on 16 vCPUs (AMD EPYC), summing to 70 min.", "r²SCAN single point, 4 runs (40 atoms): from 33 s to 44 s (both of those: 36 k-points) on 4 vCPUs (AMD EPYC), summing to 2.5 min.", "r²SCAN single point, 2 runs (240 atoms, 32 k-points, cell with vacuum): 11 to 14 min each on 32 vCPUs (AMD EPYC).", "r²SCAN relaxation in a fixed cell, 6 runs (cell with vacuum): from 2.3 min (160 atoms, 4 k-points, 8 steps) to 5.0 min (240 atoms, 4 k-points, 10 steps) on 16 vCPUs (AMD EPYC), summing to 21 min.", "r²SCAN single point with band energies, 3 runs (cell with vacuum): from 3.5 min (160 atoms, 6 k-points, bands at 17 k-points) to 7.5 min (240 atoms, 4 k-points, bands at 14 k-points) on 16 vCPUs (AMD EPYC), summing to 17 min.", "r²SCAN single point with band energies (40 atoms, 3×3×3 k-mesh, bands at 1 k-point): 15 s on 4 vCPUs (AMD EPYC).", "HSE06 single point with band energies (40 atoms, 3×3×3 k-mesh, bands at 3 k-points): 1.9 min on 16 vCPUs (AMD EPYC).", "HSE06 single point, 3 runs (cell with vacuum): from 41 min (120 atoms, 4 k-points) to 72 min (160 atoms, 2 k-points) on 32 vCPUs, summing to 2.7 h.", "Together these used 139 vCPU-hours.", "These runs were for 8 cuts of its faces together."]}}